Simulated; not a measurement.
{"step": "HfH(NH)F* → HfHF* + NH*", "face": "HfN(100)", "about": "Part of a network of reactions for the thermal atomic layer deposition of HfN on itself. The slab was cut from the crystal at rev-vdW-DF2's lattice (a = 4.529 Å), and is 6.9 Å thick, with its lowest 50% of atoms held and Hf and N outermost. In rev-vdW-DF2 it had the lowest surface energy of 6 endings with the film's own formula, of 6 low-index faces that aren't polar, each in its smallest cell. In rev-vdW-DF2's tests of this slab with Cl, CO and an adatom, a finer k-mesh than the energies' moved an energy of adsorption by up to 0.02 eV (1.1%), a wider cell (where the site was the same) by 0.01 eV (0.6%), and more held layers by 0.07 eV (3.0%), where the percentages are of those energies' mean size. Its low work function can bring the program's warning of density in the vacuum, but 7.5 Å more vacuum moved the energies of NH₃, NH₂ and Br by at most 0.001 eV (0.1% of their binding). Vibrations are taken on a rigid slab, so by the reduced mass the stretch of a bond to one of its N, other than H's, can be a quarter or more too low.", "method": "Plane-wave PAW DFT in our DFT code. rev-vdW-DF2 made the structures and vibrations, from starts that learned potentials proposed, and r²SCAN+rVV10, optB88-vdW and RPBE are single points on those structures. optB88-vdW is close kin to rev-vdW-DF2, so their agreement shows little, and RPBE has no dispersion, so it binds large fragments too weakly. A star marks what is adsorbed. Each fragment is alone in its cell on a clean face, where a film that grows is crowded and rough. Energies are electronic, with no zero-point energy unless they say so. The slab is Hf40N40, with its lowest 40 atoms held, in a cell of 1.03 nm² by 25 Å, with a dipole correction. Its k-mesh is 2×2 shifted for structures and 3×3 for energies, which are extrapolated from a Gaussian smearing of 0.2 eV. Each energy had a search for lower electronic states. rev-vdW-DF2's also tested for a magnet, and the other methods have spin only where it found one. Wavenumbers are with the slab held still, so by the reduced mass the stretch of a bond to one of its atoms is too low, by up to about half where that atom is much the lighter. Reactants and products are each at their lowest found, and apart, from runs that aren't among those timed here. Atoms count as bonded within 1.22 times the sum of their covalent radii plus 0.1 Å, and hollows of different stacking aren't told apart.", "search": "The learned potential PET-MAD began 18 scans and 40 guesses with the bonds half made, and refined the lowest, which it also tried at 24 other places. Another learned potential climbed from 32 copies of the lowest tops. DFT tried 4 of the lowest paths, and a lower one may exist. Moves between sites and conformers are taken to be faster than the step. One calculator jumped between all these structures, which is the likely cause of any warning on its trajectory's energy.", "known_errors": ["Against 15 barriers of small molecules on Ru, Rh, Ir and NiAl, derived from measurements (three are those of functionals that match molecular beams, one of them RPBE), the mean absolute error was 0.41 eV (46% of the mean size) in rev-vdW-DF2, 0.50 (55%) in r²SCAN+rVV10, 0.35 (39%) in optB88-vdW and 0.16 (18%) in RPBE. On average rev-vdW-DF2 put the 7 from the gas 0.56 eV (77%) too low, the 5 splittings on the surface 0.29 eV (31%) too low and the 3 recombinations 0.28 eV (22%) too high. In rev-vdW-DF2, 29 differences between them of over 0.2 eV (0.87 on average) were 58% off, and 86% had the right sign. So rev-vdW-DF2 missed our pass mark (0.2 eV and 25%, with differences under 50% off and 85% right in sign). RPBE met it. Trends between faces are barely tested. No measured case had a halogen, a precursor or a large ligand, or was on Mo or a silicide.", "In all 26 whole reactions that were checked against tabulated enthalpies (of metal halides, carbonyls and RuO₄), all four methods put the way from the gaseous precursor to the film too far uphill, by a mean 1.6 to 1.9 eV a molecule (47% to 57% of the mean size). Their spread doesn't show this error, and how it's shared among the steps is unknown.", "A random 162 steps were searched again on PET-MAD alone, about three times as hard and from another seed. In rev-vdW-DF2 its top was over 0.1 eV lower (about 14% of a typical barrier) in 24, and that much higher in 11. Only 10 of the lower ones were converged saddles that lead to the products, and those were at most 0.5 eV lower.", "As a test of the program alone, VASP made r²SCAN+rVV10 single points on the same structures for 1099 steps of smaller fragments without spin. Its barriers differed from our DFT code's by a mean 0.004 eV (0.6% of their mean size), and by at most 0.03."], "outcome": "The top is a saddle that was converged on DFT's forces, with a negative curvature along its mode. DFT relaxations from its two sides gave the structures before and after it. Those could stop at 0.05 eV/Å, so either may be a shelf and no true minimum.", "top_above_the_reactants_eV": {"rev-vdW-DF2": 2.4, "r²SCAN+rVV10": 2.39, "optB88-vdW": 2.31, "RPBE": 2.6, "range": "0.29 eV, 12% of their mean size (0.09 eV without RPBE)"}, "reaction_energy_eV": {"rev-vdW-DF2": 1.84, "r²SCAN+rVV10": 1.74, "optB88-vdW": 1.72, "RPBE": 1.86, "range": "0.14 eV, 8% of their mean size (0.12 eV without RPBE)", "signs": "agree"}, "rates": {"about": "By transition-state theory, at kT/h over the highest in free energy of the top and the two sides, with no tunnelling, diffusion or count of equivalent paths. Where two fragments meet, a constant is per site, and is to be multiplied by both coverages. The adsorbate's atoms vibrate harmonically on a rigid slab, with imaginary modes and those under 50 cm⁻¹ raised to that, which understates the entropy of what is loosely bound.", "°C": [200, 300, 400], "forward": {"rev-vdW-DF2_zero_point_change_to_the_top_eV": -0.05, "rev-vdW-DF2_prefactor_over_the_top_at_300_°C_per_s": "3.7e+12", "log10_rate_constant_per_s": {"rev-vdW-DF2": [-12.5, -8.1, -5.0], "r²SCAN+rVV10": [-12.4, -8.0, -4.9], "optB88-vdW": [-11.5, -7.3, -4.3], "RPBE": [-14.7, -9.9, -6.5], "range": [3.2, 2.6, 2.2], "range_without_RPBE": [1.0, 0.8, 0.7]}}, "backward": {"rev-vdW-DF2_zero_point_change_to_the_top_eV": -0.03, "rev-vdW-DF2_prefactor_over_the_top_at_300_°C_per_s": "5.9e+12", "log10_rate_constant_per_s": {"rev-vdW-DF2": [7.2, 8.2, 8.9], "r²SCAN+rVV10": [6.2, 7.4, 8.2], "optB88-vdW": [6.8, 7.9, 8.7], "RPBE": [5.2, 6.5, 7.5], "range": [2.0, 1.7, 1.4], "range_without_RPBE": [1.0, 0.8, 0.7]}}}, "in_rev-vdW-DF2": {"apart": {"HfH(NH)F*": "Hf to 4 Hf and 1 N; H to 1 Hf; N to 1 Hf", "HfHF*": "Hf to 4 Hf and 1 N; F to 1 Hf; H to 1 Hf", "NH*": "N to 1 Hf"}, "along_the_path": {"before": {"eV_against_the_top_on_the_structures_mesh": -2.06, "parting_Hf1–N4_Å": 1.97, "bonded": "Hf to 4 Hf and 1 N; F to 1 Hf; H to 1 Hf; N to 1 Hf"}, "top": {"eV_against_the_top_on_the_structures_mesh": 0.0, "parting_Hf1–N4_Å": 3.47, "bonded": "Hf to 4 Hf and 1 N; F to 1 Hf; H to 1 Hf; N to 2 Hf"}, "after": {"eV_against_the_top_on_the_structures_mesh": -0.38, "parting_Hf1–N4_Å": 3.88, "bonded": "Hf to 4 Hf and 1 N; F to 1 Hf; H to 1 Hf; N to 2 Hf"}}, "at_the_top": {"bonds_to_the_slab_Å": {"Hf1–N(s)": [2.04], "Hf1–Hf(s)": [2.97, 3.11, 3.13, 3.19], "F2–Hf(s)": [2.23], "H3–Hf(s)": [2.03], "N4–Hf(s)": [1.95, 2.64]}, "own_bonds_Å": {"Hf1–F2": 2.07, "Hf1–H3": 2.01, "N4–H5": 1.02}, "bader_charge_e": -1.29, "bader_charges_e": {"Hf1": 1.19, "F2": -0.79, "H3": -0.65, "N4": -1.39, "H5": 0.34}, "work_function_eV": {"clean": 2.87, "with_it": 3.19}, "d_band_centre_of_the_bonded_atoms_when_clean_eV": 1.44, "largest_move_of_a_slab_atom_Å": 0.42, "wavenumbers_cm-1": "152i 72 87 114 151 162 250 260 420 505 572 647 1077 1292 3477", "structure_Å": "Hf1 0.00 0.00 2.04; F2 1.05 1.79 2.16; H3 -0.72 -1.88 1.99; N4 3.39 -0.76 1.87; H5 3.69 -0.58 2.82; Hf(s) -1.94 0.94 -0.01; Hf(s) -0.83 -2.18 -0.01; Hf(s) 2.37 -1.15 0.24; Hf(s) 1.21 1.98 -0.06; N(s) 0.24 -0.12 0.02; Hf(s) 5.17 -0.14 0.03"}}, "run_times": ["a search for a fragment's poses with the learned potential PET-MAD (85 atoms): 425 s on 16 vCPUs (AMD EPYC).", "a search for a step's saddles with the learned potential PET-MAD (85 atoms): 521 s on 16 vCPUs (Intel Xeon).", "rev-vdW-DF2 search for a saddle and its ends in our DFT code, with the learned potential PET-MAD choosing the steps, 2 runs (85 atoms): 525 to 2,592 s each on 16 vCPUs (AMD EPYC).", "rev-vdW-DF2 relaxation of a slab in our DFT code (80 atoms): 41 s on 16 vCPUs (AMD EPYC).", "rev-vdW-DF2 single point on a slab in our DFT code, with a search for lower electronic states, 3 runs (80 to 85 atoms): 50 to 641 s each on 16 vCPUs (AMD EPYC, Intel Xeon).", "r²SCAN+rVV10 single point on a slab in our DFT code, with a search for lower electronic states, 2 runs (80 to 85 atoms): 185 to 266 s each on 16 vCPUs (AMD EPYC, Intel Xeon).", "optB88-vdW single point on a slab in our DFT code, with a search for lower electronic states, 2 runs (80 to 85 atoms): 68 to 134 s each on 16 vCPUs (AMD EPYC, Intel Xeon).", "RPBE single point on a slab in our DFT code, with a search for lower electronic states, 2 runs (80 to 85 atoms): 55 to 60 s each on 16 vCPUs (AMD EPYC).", "searches for saddles and their ends with a learned potential, and not DFT (85 atoms): 17 s on one shared H100.", "rev-vdW-DF2 force constants of an adsorbate by finite differences in our DFT code (85 atoms): 795 s on 16 vCPUs (Intel Xeon)."]}